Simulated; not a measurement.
{"formula": "Mg8Al", "space_group": "I4/mmm", "property": "relaxed structure and formation energy", "method": {"name": "r²SCAN", "program": "dft", "known_error": "On alloys and other crystals with few anions or none in our tests, it missed measured formation enthalpies by 0.05 eV per atom and volumes by 1.5% on average. Its competing phases and elements may have used any of our builds. Put on one zero, their energies agreed within 0.13 meV per atom in nine of ten, but about one magnetic run in fifty ended in another state."}, "notes": ["A learned potential took the relaxation's first steps, and DFT finished it. No distortion of lower symmetry was looked for, except any that an order of spins or orbitals brings, so the crystal may be unstable against one.", "The hull is built from a list of measured and predicted phases of these elements, in the same method. Most of those were relaxed by a learned potential and then loosely by DFT, which in a few left the potential's cell as it was.", "The states at the Fermi level are averaged over about 0.1 eV.", "A label such as Mg1 counts that element's sites, in the structure's order.", "The formation energy is relative to hcp Mg and fcc Al.", "Our list of phases has no other structure of this formula, so none was compared."], "values": {"formation_energy_eV_per_atom": 0.016, "energy_above_hull_meV_per_atom": 21, "cohesive_energy_eV_per_atom": 1.9, "band_gap_eV": 0.0, "states_at_fermi_level_per_eV_per_atom": 0.36, "unenhanced_sommerfeld_coefficient_mJ_per_K2_per_mol_of_atoms": 0.84, "density_g_per_cm3": 1.87, "volume_Å3_per_atom": 21.79, "magnetic_order": "none", "dimensions_of_bonding": 3, "is_polar": false, "nearest_neighbours_Å": {"Mg–Mg": 3.05, "Mg–Al": 3.09}, "neighbours": {"Mg1": "10 Mg at 3.05 to 3.22 Å and 2 Al at 3.09 Å [cuboctahedron]", "Mg2": "1 Al at 3.09 Å and 11 Mg (4 at 3.11, 6 at 3.18 and 1 at 3.23 Å) [cuboctahedron]", "Al": "12 Mg at 3.09 Å [cuboctahedron]"}, "lowest_mixture_of_other_formulas": [{"formula": "Mg", "share_of_atoms": 0.722}, {"formula": "Mg3Al2", "space_group": "P4_132", "share_of_atoms": 0.278, "formation_energy_eV_per_atom": -0.018, "structure_is_from": "OQMD"}], "energy_above_that_mixture_meV_per_atom": 21}, "structure": {"cell": {"a": 9.404, "c": 4.436}, "sites": [["Mg", "8h", 0.3379, 0.3379, 0], ["Mg", "8i", 0.3282, 0, 0], ["Al", "2a", 0, 0, 0]], "relaxed_in": "r²SCAN", "before_relaxation": {"source": "a calculated one from the Alexandria database", "space_group": "I4/mmm", "cell": {"a": 9.545, "c": 4.371}, "sites": [["Mg", "8h", 0.3376, 0.3376, 0], ["Mg", "8i", 0.3292, 0, 0], ["Al", "2a", 0, 0, 0]]}}, "notes_on_the_results": {"notes": ["The relaxed crystal is itself among the listed phases, one from Alexandria.", "No moments survive from a start with parallel spins."]}, "run_times": {"relaxation_and_ground_state": ["The learned potential PET-MAD, first guess at the structure, which DFT may not use (9 atoms): 13 s on 4 vCPUs (AMD EPYC).", "r²SCAN single point, 3 runs (9 atoms): from 6 s (160 k-points, light settings) to 10 s (160 k-points, spin-polarised, light settings) on 4 vCPUs (AMD EPYC), summing to 25 s.", "r²SCAN relaxation (9 atoms, 192 k-points, 5 steps): 14 s on 4 vCPUs (AMD EPYC).", "r²SCAN relaxation (9 atoms, 648 k-points, 4 steps): 13 s on 16 vCPUs (AMD EPYC).", "r²SCAN single point with band energies (9 atoms, 320 k-points, bands at 129 k-points): 11 s on 16 vCPUs (AMD EPYC).", "Together these used 9.9 vCPU-minutes."]}}